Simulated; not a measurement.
{"formula": "ScAlTeO6", "space_group": "P-31c", "property": "point defect", "of": {"defect": "Te on Al's site"}, "method": {"name": "HSE06 supercell at one k-point, with the atoms held where r²SCAN left them after a search in PBEsol, and corrected for its size", "program": "VASP 6.6.1, with our DFT code for the band gap and the permittivities, and pydefect 0.10.1 for the correction"}, "notes": ["Charges from +3 to +1 were calculated, in a supercell of 72 atoms whose images lie 9.9 Å apart. There, at one mean-value k-point, away from Γ, VASP relaxed ten defect structures with PBEsol, and then, with r²SCAN, the best at each charge that the defect held. A relaxation stops, often at its first step in the second functional, once it is predicted to gain under 4 meV more in the first or 8 meV in the second, and that gain is counted. One that runs out of steps may have up to 50 meV left. The size correction (after Kumagai and Oba) uses a static permittivity of 13.3 to 13.4 by axis.", "VASP then ran HSE06 on three of the defect's structures and on the perfect cell, with the atoms held. Those are the states that were stable in r²SCAN or might become so, and the hybrid hasn't tested any other charge. The valence-band top is the perfect cell's highest level, moved by r²SCAN's step from its k-point to the true top, and the gap of 5.3 eV is HSE06's by our DFT code. These values leave out spin–orbit coupling, which hardly changes the ground state's gap.", "Only the nearest neighbours are listed, so longer bonds may be left out.", "The remaining notes are on the crystal's structure and ground state.", "The gap in r²SCAN is typically 20 to 30% too narrow, by our tests."], "caution": "Some of these results are doubtful; see the notes after them.", "structure": {"cell": {"a": 4.957, "c": 9.149}, "sites": [["Sc", "2b", 0, 0, 0], ["Al", "2c", "1/3", "2/3", 0.25], ["Te", "2d", "2/3", "1/3", 0.25], ["O", "12i", 0.0026, 0.355, 0.1361]], "relaxed_in": "r²SCAN", "starting_structure": "a calculated one from the Alexandria database"}, "values": {"host_band_gap_eV": 5.29, "stable_charges": null, "transition_levels": [{"charges": "+3/+1", "above_valence_band_eV": 2.68, "below_conduction_band_eV": 2.61}, {"charges": "+1/0", "above_valence_band_eV": null, "below_conduction_band_eV": null}]}, "ground_state": {"method": "r²SCAN", "program": "our DFT code", "energy_above_hull_meV_per_atom": 24, "magnetic_order": "none"}, "notes_on_the_results": {"notes": ["The study in r²SCAN has these doubts. No charge more negative than +1 was calculated. The defect may rearrange again to take more carriers, so which of those are stable isn't known. The hybrid ran only on its structures, so a level beside a charge of 0 isn't settled here either.", "As the Fermi level rises through the gap, the defect's charge seems to go from +3 to +1, then 0. (+3/+1) lies 2.68 eV above the valence-band top and 2.61 eV below the conduction-band bottom. It takes more than one electron at once (negative U), and there the charge +2 lies 0.18 eV higher. (+1/0) isn't settled: at a charge of 0, its electron might trap itself in so polar a crystal, and no distortion that would trap it was calculated. It isn't known whether the defect can turn negative.", "Counting from the valence-band top, the study from r²SCAN's energies, in the same gap, has (+3/+1) at 2.78 eV; (+1/0) not settled. Not all of that study's levels are settled.", "At a charge of +3, it has 6 O at 1.91 Å, where Al had 6 O at 1.90 Å. At a charge of +1, it has 6 O at 2.12 Å, where Al had 6 O at 1.90 Å.", "HSE06 often makes so wide a gap too narrow, by a few tenths of an eV or, in the widest, by over 2 eV, so levels may lie further from one edge or both than is given, and one just inside the true gap may be missed."], "on_the_method": {"known_error": "This sort of defect wasn't checked systematically, but donors' levels deeper than 0.1 eV were 0.3 eV from measured ones on average, and anion vacancies' 0.5 eV."}}, "run_times": {"this_property": ["Our DFT code, r²SCAN single point (18 atoms, 75 k-points): 7 s on 4 vCPUs (AMD EPYC).", "Our DFT code, HSE06 single point with band energies (18 atoms, 32 k-points, bands at 3 k-points): 35 s on 16 vCPUs (AMD EPYC).", "Our DFT code, r²SCAN single point with band energies (18 atoms, 144 k-points, bands at 4 k-points): 12 s on 4 vCPUs (AMD EPYC).", "Our DFT code, r²SCAN DFPT Γ-point phonons, permittivity and Born charges with their ground state (18 atoms, 75 k-points, further k-points of its own for the field's response): 35 s on 16 vCPUs (AMD EPYC).", "pydefect, finite-size charge corrections, 16 runs: 1 to 3 s each on 4 vCPUs (AMD EPYC), summing to 35 s.", "Its runs, timed or not, include those on the perfect crystal, and the semilocal search for the defect's structures."]}}